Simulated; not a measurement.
{"formula": "CaZnNiF6", "space_group": "P4_2nm", "property": "phonon spectrum", "method": {"name": "harmonic phonons by finite displacements in r²SCAN+U", "program": "The DFT code for the forces and phonopy 4.13 for the interpolation, with our own scripts for the force constants and sums", "known_error": "In our tests of r²SCAN on magnetic insulators, mostly with a U, the highest optical frequency at Γ, without any longitudinal shift, was typically 1% from the measured one and at worst 35% (17 crystals), and the entropy, which lacks the spins' part, up to 22% too low (4)."}, "notes": ["The force constants are from frozen waves at 8 distinct wavevectors, on a superlattice that is at least 9 Å across.", "Its magnetic state has less symmetry than its space group, as has any distortion that comes with it, which can split modes, and where it makes two kinds of one named point, the softer is listed.", "The LO–TO splitting is from Born charges and ε∞ found by perturbation theory with PBEsol+U, on the crystal as relaxed in PBEsol+U, with a U of 6.2 eV on Ni, so the longitudinal modes and the highest frequency are less sure than the rest.", "The optical frequencies at Γ are without the shift of the longitudinal modes.", "On a superlattice under 10 Å across the displacements may be off by 5% or more, since it has few of the long waves on which they rest.", "The sums over the modes are given whether or not the crystal survives to each temperature, and leave out anharmonicity, thermal expansion and the spins' part.", "An instability between the calculated wavevectors could be missed, as could a weak one to a uniform strain.", "The Debye temperature is that of a Debye spectrum with the same mean frequency, and can lie far from the usual one, which rests on the sound waves.", "The dispersion's lines are in the reciprocal axes of the conventional cell, and run from Γ up to the wave that doubles the primitive cell. A point with * is interpolated, which is least sure for the lowest branches, and can make a real mode imaginary. At ζ = 0 the longitudinal modes have their shift for that direction. On a superlattice under 10 Å across, a low mode with * can be off by half or more, as one was in our test of HfVGe. The moments make some equivalent directions unlike. Each line is only one of those, and its indices don't say which.", "The remaining notes are on the crystal's structure and ground state.", "In our tests on five chlorides and bromides, the gap in r²SCAN with a U was up to 1.5 eV too narrow. We have tested no fluoride, whose gap may be several eV too narrow.", "r²SCAN+U can choose the wrong magnetic order, or give one to a crystal that really has none."], "caution": "The crystal's structure or ground state is in some doubt; see the notes after the results.", "values": {"has_imaginary_modes": false, "highest_frequency_cm-1": 527, "optical_frequencies_at_gamma_cm-1": [43, 78, 78, 99, 99, 108, 127, 127, 129, 131, 171, 171, 181, 189, 189, 200, 205, 205, 219, 231, 231, 236, 239, 248, 258, 258, 259, 272, 272, 316, 316, 318, 320, 322, 322, 327, 351, 360, 369, 376, 376, 381, 381, 401, 402, 402, 468, 474, 480, 492, 510], "highest_longitudinal_frequency_at_gamma_cm-1": 520, "frequencies_at_zone_boundary_cm-1": {"Z": [39, 39, 52, 52, 72, 72, 100, 100, 112, 112, 148, 148, 161, 161, 162, 162, 176, 176, 188, 188, 192, 192, 243, 243, 243, 243, 263, 263, 270, 270, 274, 274, 299, 299, 320, 320, 332, 332, 357, 357, 374, 374, 382, 382, 384, 384, 401, 401, 468, 468, 490, 490, 504, 504], "M": [47, 47, 72, 72, 91, 91, 112, 112, 114, 114, 133, 133, 147, 147, 169, 169, 174, 174, 183, 183, 219, 219, 227, 227, 239, 239, 255, 255, 270, 270, 306, 306, 320, 320, 329, 329, 332, 332, 336, 336, 351, 351, 375, 375, 384, 384, 402, 402, 452, 452, 462, 462, 501, 501], "A": [57, 57, 77, 77, 89, 89, 110, 115, 130, 133, 145, 145, 154, 154, 155, 166, 168, 170, 174, 174, 193, 193, 203, 203, 254, 261, 267, 267, 291, 291, 298, 298, 316, 316, 318, 319, 333, 336, 342, 342, 353, 354, 375, 375, 384, 384, 401, 401, 448, 453, 460, 465, 501, 502], "X": [82, 82, 90, 90, 110, 110, 120, 120, 124, 124, 128, 128, 162, 162, 168, 168, 173, 173, 190, 190, 207, 207, 219, 219, 246, 246, 258, 258, 265, 265, 272, 272, 302, 302, 315, 315, 325, 325, 331, 331, 348, 348, 383, 383, 409, 409, 413, 413, 454, 454, 467, 467, 526, 526], "R": [85, 85, 95, 95, 109, 109, 119, 119, 127, 127, 150, 150, 159, 159, 163, 163, 169, 169, 183, 183, 204, 204, 210, 210, 238, 238, 254, 254, 264, 264, 295, 295, 297, 297, 309, 309, 330, 330, 339, 339, 347, 347, 392, 392, 402, 402, 408, 408, 446, 446, 480, 480, 521, 521]}, "dispersion_cm-1": {"(ζ, 0, 0)": {"ζ = 0": [0, 0, 0, 43, 78, 79, 99, 99, 108, 127, 129, 131, 134, 171, 176, 181, 189, 200, 205, 205, 217, 219, 231, 235, 236, 239, 248, 258, 258, 259, 272, 275, 316, 317, 318, 321, 322, 322, 327, 351, 360, 369, 376, 376, 381, 386, 401, 402, 468, 474, 480, 492, 510, 520], "ζ = 1/4*": [45, 64, 67, 90, 92, 99, 100, 111, 112, 121, 132, 135, 137, 163, 167, 172, 187, 193, 197, 203, 209, 222, 224, 232, 233, 241, 251, 256, 262, 264, 270, 279, 300, 313, 316, 316, 325, 326, 334, 340, 347, 356, 369, 389, 392, 395, 400, 435, 455, 468, 468, 481, 516, 526], "ζ = 1/2": [82, 82, 90, 90, 110, 110, 120, 120, 124, 124, 128, 128, 162, 162, 168, 168, 173, 173, 190, 190, 207, 207, 219, 219, 246, 246, 258, 258, 265, 265, 272, 272, 302, 302, 315, 315, 325, 325, 331, 331, 348, 348, 383, 383, 409, 409, 413, 413, 454, 454, 467, 467, 526, 526]}, "(ζ, ζ, 0)": {"ζ = 0": [0, 0, 0, 43, 78, 79, 99, 99, 108, 127, 129, 131, 134, 171, 176, 181, 189, 200, 205, 205, 217, 219, 231, 235, 236, 239, 248, 258, 258, 259, 272, 275, 316, 317, 318, 321, 322, 322, 327, 351, 360, 369, 376, 376, 381, 386, 401, 402, 468, 474, 480, 492, 510, 520], "ζ = 1/4*": [46, 53, 61, 95, 99, 102, 113, 115, 123, 123, 129, 134, 152, 156, 160, 172, 180, 182, 184, 195, 210, 217, 229, 233, 235, 250, 251, 256, 262, 264, 266, 295, 299, 311, 321, 324, 325, 326, 333, 340, 353, 362, 376, 376, 383, 403, 412, 421, 448, 455, 471, 478, 507, 524], "ζ = 1/2": [47, 47, 72, 72, 91, 91, 112, 112, 114, 114, 133, 133, 147, 147, 169, 169, 174, 174, 183, 183, 219, 219, 227, 227, 239, 239, 255, 255, 270, 270, 306, 306, 320, 320, 329, 329, 332, 332, 336, 336, 351, 351, 375, 375, 384, 384, 402, 402, 452, 452, 462, 462, 501, 501]}, "(0, 0, ζ)": {"ζ = 0": [0, 0, 0, 43, 78, 78, 99, 99, 108, 127, 127, 129, 131, 171, 171, 181, 189, 189, 200, 205, 205, 219, 231, 231, 236, 242, 248, 258, 258, 260, 272, 272, 316, 316, 321, 322, 322, 323, 351, 358, 368, 376, 376, 381, 381, 401, 402, 402, 468, 474, 480, 486, 498, 510], "ζ = 1/4*": [23, 23, 52, 57, 67, 67, 94, 100, 100, 135, 135, 142, 144, 164, 168, 168, 176, 189, 189, 197, 197, 214, 238, 238, 238, 246, 247, 261, 261, 272, 272, 274, 306, 306, 320, 322, 328, 328, 353, 360, 370, 375, 375, 382, 382, 395, 401, 401, 467, 471, 485, 488, 500, 508], "ζ = 1/2": [39, 39, 52, 52, 72, 72, 100, 100, 112, 112, 148, 148, 161, 161, 162, 162, 176, 176, 188, 188, 192, 192, 243, 243, 243, 243, 263, 263, 270, 270, 274, 274, 299, 299, 320, 320, 332, 332, 357, 357, 374, 374, 382, 382, 384, 384, 401, 401, 468, 468, 490, 490, 504, 504]}}, "density_of_states": {"bin_width_cm-1": 40, "percent_of_modes": [0, 4, 11, 10, 12, 7, 11, 9, 12, 7, 4, 6, 4, 1]}, "mean_frequency_cm-1": 261, "mean_frequency_by_element_cm-1": {"Ca": 244, "Zn": 186, "Ni": 228, "F": 282}, "debye_temperature_of_the_mean_frequency_K": 501, "widest_gap_cm-1": 10, "branch_groups": [{"branches": 48, "range_cm-1": [0, 435], "kinetic_energy_percent": {"F": 64, "Zn": 12, "Ni": 12, "Ca": 12}}, {"branches": 4, "range_cm-1": [445, 492], "kinetic_energy_percent": {"F": 88}}, {"branches": 2, "range_cm-1": [498, 527], "kinetic_energy_percent": {"F": 88}}], "zero_point_energy_meV_per_atom": 48.6, "vibrational_free_energy_meV_per_atom": {"50 K": 48, "100 K": 46, "200 K": 34, "298 K": 13, "600 K": -91, "1000 K": -287}, "vibrational_entropy_J_per_K_mol_atoms": {"50 K": 1.7, "100 K": 6.4, "200 K": 16.5, "298 K": 24.5, "600 K": 40.6, "1000 K": 53.0}, "isochoric_heat_capacity_J_per_K_mol_atoms": {"50 K": 3.8, "100 K": 10.4, "200 K": 18.4, "298 K": 21.5, "600 K": 24.0, "1000 K": 24.6}, "isochoric_specific_heat_at_298_K_J_per_g_K": 0.695, "mean_on_site_force_constant_N_per_m": {"Ca": 173, "Zn": 165, "Ni": 219, "F": 107}, "rms_displacement_along_one_axis_at_298_K_Å": {"Ca": 0.097, "Zn": 0.088, "Ni": 0.081, "F": 0.117}, "rms_displacement_along_one_axis_at_0_K_Å": {"Ca": 0.049, "Zn": 0.043, "Ni": 0.041, "F": 0.065}, "rms_displacement_by_axis_at_298_K_Å": {"Ca": {"c": 0.085, "perpendicular to c": 0.102}, "Zn": {"c": 0.079, "perpendicular to c": 0.092}, "Ni": {"c": 0.076, "perpendicular to c": 0.084}, "F": {"c": 0.1, "perpendicular to c": 0.124}}}, "structure": {"cell": {"a": 4.864, "c": 9.665}, "sites": [["Ca", "2a", 0, 0, 0], ["Zn", "2a", 0, 0, 0.3324], ["Ni", "2a", 0, 0, 0.6677], ["F", "4c", 0.1794, 0.1794, 0.5018], ["F", "4c", 0.205, 0.205, 0.8188], ["F", "4c", 0.2072, 0.2072, 0.1799]], "relaxed_in": "r²SCAN+U (U = 2.4 eV on Ni)", "starting_structure": "a calculated one from the Alexandria database"}, "ground_state": {"method": "r²SCAN+U", "program": "dft", "energy_above_hull_meV_per_atom": 45, "magnetic_order": "antiferromagnetic", "kind_of_order_is_decided_in_this_method": false}, "notes_on_the_results": {"notes": ["The zone's boundary is listed only where a wave doubles the cell. The softest mode there has 38% of its kinetic energy on F, 22% on Zn, 21% on Ca and 19% on Ni, and moves the atoms mostly perpendicular to c. Ca moves furthest.", "The forces are those of its calculated antiferromagnetic order at 0 K.", "The remaining notes are on the crystal's structure and ground state.", "The magnetic order is undecided, since the lowest states are too close to rank with confidence.", "The gap depends on the order: in r²SCAN+U and on the same k-points, another state, with a net moment of 2.0 μB per formula unit, has a gap that is 0.20 eV narrower."]}, "run_times": {"this_property": ["r²SCAN+U single point, 245 runs (spin-polarised): from 17 s (36 atoms, 32 k-points) to 97 s (72 atoms, 16 k-points) on 16 vCPUs, summing to 2.7 h.", "PBEsol+U single point (36 atoms, 24 k-points, spin-polarised): 40 s on 4 vCPUs (AMD EPYC).", "PBEsol+U single point (36 atoms, 90 k-points, spin-polarised): 50 s on 16 vCPUs (AMD EPYC).", "PBEsol+U relaxation (36 atoms, 24 k-points, spin-polarised, 4 steps): 21 s on 16 vCPUs (AMD EPYC).", "PBEsol+U single point with band energies, 3 runs (36 atoms, 90 k-points, spin-polarised): from 50 s (bands at 10 k-points) to 2.0 min (bands at 75 k-points) on 16 vCPUs (AMD EPYC), summing to 4.0 min.", "PBEsol+U DFPT permittivity and Born charges with their ground state (36 atoms, 24 k-points, further k-points of its own for the field's response, spin-polarised): 1.9 min on 16 vCPUs (AMD EPYC).", "phonopy, phonon spectrum and thermal properties from given force constants (18 atoms): 6 s on 4 vCPUs (AMD EPYC).", "phonopy, phonon density of states from given force constants (18 atoms): 3 s on 4 vCPUs (AMD EPYC).", "phonopy, phonon dispersion from given force constants (18 atoms): 2 s on 4 vCPUs (AMD EPYC).", "Together these used 45 vCPU-hours."]}}